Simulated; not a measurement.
{"formula": "Zn5TeSe4", "space_group": "R3m", "property": "Seebeck coefficient against doping and temperature", "of": {"carriers": "electrons"}, "method": {"name": "Boltzmann equation at a constant relaxation time, on HSE06's bands with spin–orbit coupling, as our own script fitted them to its levels and r²SCAN's", "program": "The DFT code and BoltzTraP2 26.3.1", "known_error": "In our tests on 16 doped crystals with gaps under 1 eV in r²SCAN, it missed 66 measured coefficients by 20 μV/K in the median, and nine in ten by under 70. Our checks add no k-points between the lines that a note describes, so a value can occasionally be off by several times what they show, above all where many bands cross near an edge, as in a supercell."}, "notes": ["Each mass is that of one parabolic band with as many electrons and the same conductivity or Seebeck coefficient.", "The values without an axis are for grains of all orientations side by side.", "While one sign of carrier conducts, the coefficient depends on how the relaxation time changes with energy, and not on its length. The second set of values has scattering in proportion to the density of states, which in doped crystals missed measurements by more, nearly always falling short, and sometimes had the wrong sign.", "The highest power factor is sought among the dopings of 10¹⁷ to 10²¹ per cm³ that give the coefficient the carriers' own sign, and leave the Fermi level within 0.5 eV of the gap.", "Doping only moves the Fermi level in the static crystal's bands, which is crude at 10²¹ per cm³. Phonon drag and polarons are left out, and whether the crystal can be so doped or so heated isn't calculated.", "The remaining notes are on the crystal's structure and ground state.", "With spin–orbit coupling a gap in r²SCAN is usually too narrow, so it needn't be nearer the real one than the gap without."], "caution": "Some of these results are doubtful; see the notes after them.", "values": {"net_doping_per_cm3": [1e+18, 1e+19, 1e+20, 1e+21], "seebeck_coefficient_microvolt_per_K": {"300 K": [-239, -85, -23, null], "600 K": [-329, -150, -44, null], "900 K": [-384, -197, -65, null]}, "seebeck_coefficient_with_scattering_by_density_of_states_microvolt_per_K": {"300 K": [-193, -52, -6, null], "600 K": [-276, -103, -13, null], "900 K": [-326, -142, -22, null]}, "seebeck_coefficient_by_axis_microvolt_per_K": {"a": {"300 K": [-239, -85, -23, null], "600 K": [-329, -150, -46, null], "900 K": [-385, -198, -69, null]}, "c": {"300 K": [-239, -85, -21, null], "600 K": [-328, -149, -40, null], "900 K": [-382, -195, -57, null]}}, "conductivity_over_relaxation_time_1e18_per_ohm_m_s": {"300 K": [0.2, 1.9, 13, null], "600 K": [0.19, 1.8, 13, null], "900 K": [0.17, 1.7, 13, null]}, "conductivity_over_relaxation_time_by_axis_1e18_per_ohm_m_s": {"a": {"300 K": [0.2, 1.9, 14, null], "600 K": [0.19, 1.8, 13, null], "900 K": [0.17, 1.7, 13, null]}, "c": {"300 K": [0.2, 1.9, 13, null], "600 K": [0.19, 1.8, 13, null], "900 K": [0.17, 1.7, 12, null]}}, "undoped_seebeck_coefficient_microvolt_per_K": {"600 K": -462, "900 K": -345}, "undoped_seebeck_coefficient_with_scattering_by_density_of_states_microvolt_per_K": {"600 K": -910, "900 K": -618}, "undoped_seebeck_coefficient_by_axis_microvolt_per_K": {"a": {"600 K": -258, "900 K": -203}, "c": {"600 K": -1098, "900 K": -778}}, "undoped_conductivity_over_relaxation_time_1e18_per_ohm_m_s": {"600 K": 3.3e-05, "900 K": 0.0024}, "undoped_conductivity_over_relaxation_time_by_axis_1e18_per_ohm_m_s": {"a": {"600 K": 3.8e-05, "900 K": 0.0027}, "c": {"600 K": 2.4e-05, "900 K": 0.0017}}, "undoped_carriers_of_each_sign_per_cm3": {"600 K": 130000000000000.0, "900 K": 9900000000000000.0}, "fermi_level_above_the_conduction_band_bottom_eV": {"300 K": [0.0, 0.11, 0.46, null], "600 K": [-0.06, 0.09, 0.46, null], "900 K": [-0.15, 0.06, 0.45, null]}, "conductivity_mass_in_electron_masses": {"300 K": [0.14, 0.15, 0.21, null], "600 K": [0.15, 0.16, 0.21, null], "900 K": [0.16, 0.17, 0.22, null]}, "seebeck_mass_in_electron_masses": {"300 K": [0.13, 0.14, 0.16, null], "600 K": [0.14, 0.14, 0.16, null], "900 K": [0.14, 0.14, 0.16, null]}, "highest_power_factor_over_relaxation_time_1e10_W_per_m_K2_s": {"300 K": 1.5, "600 K": 4.0, "900 K": 7.1}, "doping_at_that_power_factor_per_cm3": {"300 K": 4e+18, "600 K": 1e+19, "900 K": 2e+19}, "seebeck_coefficient_at_that_power_factor_microvolt_per_K": {"300 K": -130, "600 K": -135, "900 K": -139}, "gap_of_these_bands_eV": 1.17}, "structure": {"cell": {"a": 4.072, "c": 49.845}, "sites": [["Zn", "3a", 0, 0, 0], ["Zn", "3a", 0, 0, 0.1946], ["Zn", "3a", 0, 0, 0.398], ["Zn", "3a", 0, 0, 0.593], ["Zn", "3a", 0, 0, 0.7963], ["Te", "3a", 0, 0, 0.6459], ["Se", "3a", 0, 0, 0.049], ["Se", "3a", 0, 0, 0.2439], ["Se", "3a", 0, 0, 0.4473], ["Se", "3a", 0, 0, 0.8456]], "relaxed_in": "r²SCAN", "starting_structure": "a calculated one from the Alexandria database"}, "ground_state": {"method": "r²SCAN", "program": "dft", "energy_above_hull_meV_per_atom": 20, "magnetic_order": "none"}, "notes_on_the_results": {"notes": ["The bands are r²SCAN's, corrected by a fit to HSE06's own levels at 34 k-points. Near the edges the fit misses a point that is left out of it by about 1 meV, on average.", "The bands have a gap of 1.17 eV, against a gap of 0.72 eV in r²SCAN with spin–orbit coupling.", "The sums count the calculated bands' states within 1.2 eV of the band edges, with BoltzTraP2's limit on the Fermi function's argument (fd._FD_XMAX) set to 60. For the second set, our script finds the mean squared velocity at each energy in bins of 0.005 meV, on up to eight randomly shifted k-meshes.", "BoltzTraP2 interpolated the bands from 297 k-points that symmetry leaves distinct, and misses further points near the edges by about 1 meV. The crystal's lattice planes lie up to 16.6 Å apart, so each k-point near a band edge was put on a line of 16 across the zone, at right angles to those planes. As a check, the sums were repeated with lines of half as many, and with a Fourier series that is smoother from one line to the next, each time with other random shifts. That changes the given tables of Seebeck coefficients and conductivities by 1% or less, with a coefficient's size taken as at least 86 μV/K and at most 500.", "The undoped values hang on the gap, and the coefficient above all on the assumption that electrons and holes have the same relaxation time. At 600 and 900 K they hold only for a perfect crystal, since a real one's defects can outnumber so few carriers. At 300 K so few carriers cross the gap that they aren't given.", "A null Seebeck coefficient at one doping is where the Fermi level would lie over 0.5 eV beyond the gap, which wasn't calculated.", "The remaining notes are on the crystal's structure and ground state.", "Without spin–orbit coupling, a narrow gap in r²SCAN of a compound of Sb, Te, Hg or Tl can be too wide as well as too narrow."]}, "run_times": {"this_property": ["r²SCAN+SOC single point with band energies, 6 runs (10 atoms, 100 k-points): from 12 s (bands at 3 k-points) to 30 s (bands at 4 k-points) on 16 vCPUs (AMD EPYC), summing to 2.2 min.", "Gaussian-process model of a hybrid's correction to the bands, 3 runs: 1 s each on 4 vCPUs (AMD EPYC), summing to 3 s.", "HSE06+SOC single point with band energies, 2 runs (10 atoms, 16 k-points, light settings): 5.0 min (bands at 12 k-points) and 6.7 min (bands at 18 k-points) on 16 vCPUs (AMD EPYC).", "r²SCAN+SOC single point with band energies, 3 runs (10 atoms, 100 k-points, bands at 79 k-points): 43 to 46 s each on 16 vCPUs (Intel Xeon), summing to 2.2 min.", "BoltzTraP2, band interpolation and Boltzmann transport, 3 runs (10 atoms, 12 bands): from 30 s to 51 s (both of those: 297 irreducible k-points) on 4 vCPUs (AMD EPYC), summing to 2.0 min.", "Together these used 4.4 vCPU-hours."]}}